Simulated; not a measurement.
{"formula": "InAl7N8", "space_group": "Cm", "property": "band gap's change with temperature", "method": {"name": "the non-adiabatic theory of Allen, Heine and Cardona, with r²SCAN's electrons and harmonic phonons from displaced atoms in a supercell, and a learned potential's thermal expansion", "program": "VASP 6.6.1, with our DFT code for the Born charges, the electronic permittivity and the expansion's effect on the gap; UPET 0.3.1 for the learned potentials; phonopy 4.13.0 to test the phonons; and our own scripts for the force constants, the longest polar waves, Fröhlich's estimate and the expansion", "known_error": "In our tests on tetrahedral group IV, III–V and II–VI semiconductors, 12 slopes near 300 K were typically 12% off measurement, mostly too gentle, and 15 zero-point shifts 40% off (most against the values in Miglio et al., arXiv:2011.12765), mostly too large in size, but other crystals may err far more: in LiH the method missed nearly all of the gap's measured fall from 0 to 300 K."}, "notes": ["Each shift, and each change of the cell, is from the static crystal, whose atoms are at rest. A band edge's shift is positive upward in energy. The edges' wave vectors are the ground state's, and a real or warm crystal may order its valleys otherwise. Excitons, spin–orbit coupling and the phonons' anharmonicity are left out.", "The thermal expansion is by the quasi-harmonic approximation to first order, in the learned potential PET-OMAD, on a structure that the potential relaxed and DFT didn't. Its strains are put on the cell that is given, and DFT gives their effect on the gap.", "Such potentials' expansions are typically 10 to 20% off measurement, and sometimes far more, and they often err on which axis expands more.", "The phonons were calculated in one supercell, of 64 atoms and with one wave vector for its electrons, and interpolated to a mesh of 12×12×12, with a correction for longer polar waves.", "A broadening of the levels by 20 meV leaves the polar phonons' part of the slope unsure by about 20%, and usually too steep.", "The interpolation has the atoms' dipoles but not their quadrupoles, which overstates the piezoelectric coupling to sound, and can steepen the gap's fall by a few hundredths of a meV/K.", "Fröhlich's binding, αħω, is what the field of the polar phonons alone would give a carrier at its band edge, and is only for comparison. Its mass is the square of the mean of √m over directions and over the edge's bands, a polar phonon's energy from the edge.", "The gap at 300 K is the ground state's gap plus the shift, so it has that gap's error.", "The remaining notes are on the crystal's structure and ground state.", "The gap in r²SCAN is typically 20 to 30% too narrow, by our tests."], "values": {"slope_at_300_K_meV_per_K": -0.49, "zero_point_shift_meV": -390, "shift_at_300_K_meV": -456, "change_from_0_to_300_K_meV": -66, "band_gap_at_300_K_in_r²SCAN_eV": 3.32, "by_vibrations_at_a_fixed_lattice": {"slope_at_300_K_meV_per_K": -0.42, "zero_point_shift_meV": -333, "shift_at_300_K_meV": -391}, "by_thermal_expansion": {"slope_at_300_K_meV_per_K": -0.07, "zero_point_shift_meV": -57, "shift_at_300_K_meV": -65}, "valence_edge_at_a_fixed_lattice": {"slope_at_300_K_meV_per_K": 0.22, "zero_point_shift_meV": 191, "shift_at_300_K_meV": 221}, "conduction_edge_at_a_fixed_lattice": {"slope_at_300_K_meV_per_K": -0.2, "zero_point_shift_meV": -142, "shift_at_300_K_meV": -169}, "frohlich_coupling": {"hole": 2.0, "electron": 0.66}, "frohlich_binding_meV": {"hole": 213, "electron": 70}, "frohlich_mass_m_e": {"hole": 2.8, "electron": 0.3}, "mean_electronic_permittivity": 4.5, "mean_static_permittivity": 8.6, "mean_polar_phonon_meV": 105, "mean_phonon_meV": 62, "rms_displacement_along_one_axis_pm": {"N": {"0 K": 4.8, "300 K": 5.9}, "Al": {"0 K": 4.2, "300 K": 5.6}, "In": {"0 K": 3.2, "300 K": 5.8}}, "volume_change_in_a_learned_potential_percent": {"0 K": 0.82, "300 K": 0.92}, "axes_change_at_300_K_in_a_learned_potential_percent": {"a": 0.29, "b": 0.31, "c": 0.33}}, "structure": {"cell": {"a": 10.17, "b": 6.314, "c": 7.463, "beta": 132.77}, "sites": [["In", "2a", 0, 0, 0], ["Al", "2a", 0.0872, 0, 0.6678], ["Al", "2a", 0.5007, 0, 0.0077], ["Al", "2a", 0.5767, 0, 0.6676], ["Al", "4b", 0.2497, 0.2528, 0.5039], ["Al", "4b", 0.3372, 0.2498, 0.1753], ["N", "2a", 0.2086, 0, 0.0022], ["N", "2a", 0.277, 0, 0.6696], ["N", "2a", 0.6919, 0, 0.0059], ["N", "2a", 0.7505, 0, 0.6437], ["N", "4b", 0.0273, 0.2674, 0.1858], ["N", "4b", 0.4389, 0.2528, 0.5055]], "relaxed_in": "r²SCAN", "starting_structure": "an ordered model of a disordered alloy, made by putting other elements into a structure from the Materials Project or the Crystallography Open Database and relaxing it with the learned potential PET-OMat"}, "ground_state": {"method": "r²SCAN", "program": "our DFT code", "energy_above_hull_meV_per_atom": 46, "band_gap_eV": 3.78, "magnetic_order": "none"}, "notes_on_the_results": {"notes": ["A second learned potential, PET-MAD, gives its own expansion, likewise of a structure that it relaxed, which moves the gap by −56 meV at 0 K and −64 meV at 300 K, with a slope of −0.073 meV/K.", "Halving that mesh moves the shifts at 0 and 300 K by 16 and 12 meV, and the slope by 0.03 meV/K.", "In VASP's runs for the vibrations, the gap between the wave vectors of the ground state's edges is 3.80 eV before any shift."]}, "run_times": {"this_property": ["Our DFT code, r²SCAN single point (16 atoms, 63 k-points): 10 s on 4 vCPUs (Intel Xeon).", "Our DFT code, r²SCAN single point, 7 runs (16 atoms, 245 k-points): 6 to 9 s each on 16 vCPUs (AMD EPYC), summing to 55 s.", "Our DFT code, r²SCAN DFPT permittivity and Born charges with their ground state (16 atoms, 63 k-points, 63-point k-mesh for the density and further k-points of its own for the field's response): 12 s on 16 vCPUs (AMD EPYC).", "The learned potential PET-OMAD, relaxation, and quasi-harmonic phonons in supercells (16-atom unit cell): 91 s on 16 vCPUs (AMD EPYC).", "Our DFT code, r²SCAN single point with band energies (16 atoms, 63 k-points, bands at 63 k-points): 6 s on 16 vCPUs (AMD EPYC).", "Our DFT code, r²SCAN single point with band energies, 9 runs (16 atoms): from 9 s (63 k-points, bands at 5 k-points) to 16 s (45 k-points, bands at 63 k-points) on 4 vCPUs (AMD EPYC), summing to 1.9 min.", "The learned potential PET-MAD, relaxation, and quasi-harmonic phonons in supercells (16-atom unit cell): 2.4 min on 16 vCPUs (AMD EPYC)."]}}